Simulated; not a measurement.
{"material": "TiZn₂ on InGaAs₂(110)", "family": "metallic compounds on III–V and II–VI semiconductors", "design": {"semiconductor": "InGaAs2", "face": "(110)", "contact": "TiZn2"}, "name": "TiZn₂ on InGaAs₂(110)", "semiconductor": "InGaAs2", "semiconductor_face": "(110)", "contact": "TiZn2", "contact_structure": "relaxed from COD 1527930", "contact_space_group": "P6_3/mmc", "spin": "none, so any magnetic order is left out", "terminating_element": null, "segregated_element": null, "method": "Periodic cells of alternating semiconductor and contact, each with two interfaces and its own orientation of the contact, which takes the strain. The learned potential PET-MAD chose each cell's endings and arrangement. Our DFT code then relaxed all but the semiconductor's middle in r²SCAN (PAW, 480 eV). A barrier joins r²SCAN's Fermi level to the bulk's HSE06 band edges through the electrostatic potential in that middle, with spin–orbit coupling in the valence edge. It and the interface energy are means of the cell's two interfaces. The interface energy is against the bulk semiconductor and the strained contact, whose strain energy is the learned potential's, at the chemical potentials given, which are in the middle of any range that is left free, and against the pure element for any added atoms. That with no reservoir has each cell at the potentials that favour it least, of those that the two crystals allow with the difference between the two mixed elements held as given. A relaxation has settled once its forces are under 0.12 eV/Å and the next step promises under 0.03 eV, or once they are under 0.35 eV/Å and two steps have gained under 0.03 eV.", "check_against_measurements": {"summary": "This method failed its comparison with measurements on such contacts. Against 47 published barriers of cleanly laid contacts on III–V crystals, nearly all pure metals and two on an antimony-covered face, it was 0.30 eV off (root mean square), and 0.19 eV too low on average. The difference between two contacts on one crystal was 0.22 eV off, which is worse than the 0.17 eV of predicting none, though the difference between two semiconductors under one metal did beat that. These compounds, the ordered alloys and interface energies are unchecked. So these values are this method's, and aren't known to be a real contact's.", "properties": {}}, "notes": ["arsenic's chemical potential is against its layers as r²SCAN relaxed them, which lie much further apart than in grey arsenic", "every interface is clean and at 0 K; the search lets the outer 3 to 4 Å of each crystal mix, which for a reactive metal can take up most or all of the contact, as that may be only 11 Å thick", "the search is short and can miss the lowest arrangement, and the barriers have no image lowering or band bending", "the k-mesh is shifted to leave out the zone's centre, so states at a band's very edge aren't sampled; a negative barrier means that the Fermi level lies in the band, and its size is rough", "VASP supplied the band edges' small steps from the k-mesh to the true extrema, and the spin–orbit shift", "the two mixed elements' chemical potentials differ as the energies of formation of InAs and GaAs do, or as nearly as the contact allows", "InGaAs₂ is an ordered crystal, which stands for the alloy with equal parts"], "caution": "Some of these results are doubtful; see the notes after them.", "electron_barrier_eV": -0.3, "hole_barrier_eV": 0.82, "hse06_band_gap_eV": 0.52, "interface_energy_J_per_m2": 0.46, "interface_energy_with_no_reservoir_J_per_m2": 0.75, "values_are": "means over the cells", "cells_without_a_result": 0, "barrier_standard_error_eV": 0.14, "barrier_standard_error_is": "from the 0.14 eV by which such a contact's cells usually scatter", "chemical_potentials_against_the_elements_eV": {"In": -0.36, "Ga": -0.49, "As": -0.36, "Ti": -0.33, "Zn": -0.17}, "cells": [{"contact_face": "(0001)", "contact_strains_percent": [-4.2, -5.4], "area_angstrom2": 98.4, "formula": "As52Ga27In24Ti42Zn65", "electron_barrier_eV": -0.3, "hole_barrier_eV": 0.82, "interface_energy_J_per_m2": 0.46, "rough_electron_barriers_at_the_semiconductors_upper_and_lower_faces_from_the_field_in_its_middle_eV": [-0.43, -0.18], "k_mesh": [4, 2, 1], "largest_force_eV_per_angstrom": 0.113, "relaxation_settled": true, "thickest_mixed_layer_angstrom": 2.0, "contact_atoms": 107, "contact_atoms_over_3.6_angstrom_from_the_semiconductors": 69, "structure_from_the_learned_potential": {"lattice_angstrom": [[-8.308, 0.0, 0.0], [-4.154, -11.84, 0.0], [3.602, 2.739, 41.7]], "species": ["Zn", "Zn", "Zn", "Zn", "Zn", "Zn", "Zn", "Zn", "Zn", "Zn", "Zn", "Zn", "Zn", "Zn", "Zn", "Ti", "Ti", "Ti", "Ti", "Ti", "Zn", "Zn", "Zn", "Zn", "Zn", "Ga", "Ti", "Ti", "Ti", "Ti", "As", "As", "As", "As", "Ga", "Ga", "Ti", "Ti", "As", "As", "In", "As", "In", "As", "In", "In", "Ga", "Ga", "Ga", "Ga", "As", "As", "As", "As", "As", "In", "As", "In", "As", "In", "As", "In", "Ga", "As", "Ga", "As", "Ga", "As", "Ga", "As", "As", "In", "As", "In", "As", "In", "As", "In", "Ga", "As", "Ga", "As", "Ga", "As", "Ga", "As", "As", "In", "As", "In", "As", "In", "As", "In", "Ga", "As", "Ga", "As", "Ga", "As", "Ga", "As", "As", "As", "As", "As", "In", "In", "In", "In", "Ga", "Ga", "Ga", "Ga", "As", "As", "As", "As", "In", "As", "In", "As", "In", "As", "In", "As", "Ti", "Ti", "Ga", "Ga", "As", "Ga", "As", "As", "As", "Ti", "Ti", "Ti", "Ti", "Zn", "Zn", "Zn", "Ga", "Zn", "Zn", "Ti", "Ti", "Ti", "Ti", "Ti", "Zn", "Zn", "Zn", "Zn", "Zn", "Zn", "Zn", "Zn", "Zn", "Zn", "Zn", "Zn", "Zn", "Zn", "Zn", "Ti", "Ti", "Ti", "Ti", "Ti", "Zn", "Zn", "Zn", "Zn", "Zn", "Ti", "Ti", "Ti", "Ti", "Ti", "Zn", "Zn", "Zn", "Zn", "Zn", "Zn", "Zn", "Zn", "Zn", "Zn", "Zn", "Zn", "Zn", "Zn", "Zn", "Ti", "Ti", "Ti", "Ti", "Ti", "Zn", "Zn", "Zn", "Zn", "Zn", "Ti", "Ti", "Ti", "Ti", "Ti"], "cartesian_positions_angstrom": [[-6.629, -7.314, -15.733], [-8.668, -6.146, -15.732], [-8.659, -8.49, -15.681], [-4.51, -6.1, -15.609], [-4.505, -8.532, -15.587], [-8.654, -1.429, -15.534], [-2.477, -0.205, -15.523], [-4.522, -1.361, -15.488], [-2.482, -4.936, -15.518], [-10.772, -9.694, -15.506], [-8.675, -3.747, -15.498], [-8.656, -10.877, -15.478], [-4.531, -3.774, -15.459], [-4.502, -10.852, -15.448], [-6.629, -2.576, -15.422], [-10.72, -7.337, -14.142], [-6.632, -4.992, -14.043], [-6.604, -9.655, -14.005], [-2.48, -2.55, -13.931], [-6.549, -0.142, -13.837], [-5.372, -7.328, -13.607], [-1.062, -0.322, -13.44], [-9.268, -5.175, -13.451], [-9.292, -9.544, -13.384], [-5.189, -2.469, -13.234], [-7.978, -7.34, -13.168], [-3.868, -4.942, -12.907], [-8.052, -2.741, -12.814], [-3.842, -9.598, -12.783], [-3.823, -0.143, -12.746], [-3.627, -7.233, -11.937], [-1.875, -3.825, -11.707], [-6.132, -4.228, -11.636], [-6.017, -10.554, -11.616], [-7.774, -0.369, -11.511], [-9.913, -10.788, -11.367], [-2.018, -1.352, -11.112], [-5.996, -6.676, -11.074], [-4.222, -0.928, -9.807], [-8.206, -7.171, -9.594], [-10.377, -8.85, -9.601], [-8.383, -1.34, -9.271], [-6.136, -2.781, -9.39], [-4.271, -7.319, -9.162], [-6.322, -9.062, -9.275], [-2.329, -3.098, -9.069], [-8.2, -6.035, -7.364], [-4.214, 0.013, -7.334], [-8.243, 0.068, -7.211], [-4.236, -5.926, -7.18], [-6.223, -4.476, -7.346], [-10.365, -10.37, -7.353], [-6.25, -10.571, -7.214], [-2.058, -4.738, -7.163], [-8.308, -7.283, -5.193], [-10.385, -8.88, -5.193], [-4.154, -7.283, -5.193], [-6.231, -8.88, -5.193], [-4.154, -1.363, -5.193], [-6.231, -2.96, -5.193], [-8.308, -1.363, -5.193], [-2.077, -2.96, -5.193], [-8.308, -5.92, -3.116], [-10.385, -10.478, -3.116], [-4.154, -5.92, -3.116], [-6.231, -10.478, -3.116], [-4.154, 0.0, -3.116], [-6.231, -4.557, -3.116], [-8.308, 0.0, -3.116], [-2.077, -4.557, -3.116], [-8.308, -7.283, -1.038], [-10.385, -8.88, -1.038], [-4.154, -7.283, -1.038], [-6.231, -8.88, -1.038], [-4.154, -1.363, -1.038], [-6.231, -2.96, -1.038], [-8.308, -1.363, -1.038], [-2.077, -2.96, -1.038], [-8.308, -5.92, 1.038], [-10.385, -10.478, 1.038], [-4.154, -5.92, 1.038], [-6.231, -10.478, 1.038], [-4.154, 0.0, 1.038], [-6.231, -4.557, 1.038], [-8.308, 0.0, 1.038], [-2.077, -4.557, 1.038], [-8.308, -7.283, 3.116], [-10.385, -8.88, 3.116], [-4.154, -7.283, 3.116], [-6.231, -8.88, 3.116], [-4.154, -1.363, 3.116], [-6.231, -2.96, 3.116], [-8.308, -1.363, 3.116], [-2.077, -2.96, 3.116], [-8.308, -5.92, 5.193], [-10.385, -10.478, 5.193], [-4.154, -5.92, 5.193], [-6.231, -10.478, 5.193], [-4.154, 0.0, 5.193], [-6.231, -4.557, 5.193], [-8.308, 0.0, 5.193], [-2.077, -4.557, 5.193], [-8.29, -7.326, 7.249], [-4.163, -1.372, 7.281], [-8.322, -1.362, 7.291], [-4.159, -7.288, 7.294], [-10.389, -8.862, 7.229], [-2.089, -2.963, 7.251], [-6.217, -8.898, 7.264], [-6.244, -2.973, 7.278], [-8.302, -5.977, 9.281], [-8.309, 0.072, 9.298], [-4.138, 0.025, 9.314], [-4.18, -5.942, 9.368], [-10.365, -10.473, 9.312], [-2.056, -4.649, 9.307], [-6.255, -4.6, 9.388], [-6.254, -10.425, 9.425], [-1.899, -2.928, 11.218], [-4.072, -1.507, 11.275], [-10.481, -8.876, 11.346], [-8.214, -1.241, 11.383], [-6.228, -2.966, 11.427], [-4.226, -7.273, 11.499], [-6.351, -8.785, 11.487], [-8.44, -6.988, 11.6], [-8.715, -5.326, 13.589], [-8.6, -8.606, 13.606], [-3.58, -1.364, 13.672], [-7.886, -0.46, 13.706], [-10.508, -10.377, 13.792], [-3.632, -6.889, 13.858], [-2.286, -3.543, 13.875], [-6.553, -4.054, 13.874], [-6.536, -10.023, 13.924], [-4.293, -9.365, 15.113], [-4.311, -4.547, 15.184], [-8.506, -2.468, 15.217], [-8.513, -11.382, 15.227], [-5.737, -2.074, 15.458], [-1.565, 0.017, 15.534], [-5.746, -6.964, 15.569], [-8.444, -6.946, 15.579], [-9.906, -9.145, 15.867], [-9.868, -4.754, 15.901], [-3.011, -2.202, 16.172], [-7.173, 0.157, 16.217], [-3.069, -6.948, 16.299], [-7.155, -9.254, 16.332], [-7.164, -4.628, 16.334], [-5.057, -3.392, 17.706], [-5.057, -10.492, 17.726], [-7.164, -2.213, 17.722], [-3.014, 0.167, 17.746], [-5.06, -0.986, 17.741], [-5.073, -5.731, 17.811], [-5.068, -8.158, 17.811], [-0.908, -1.064, 17.769], [-11.344, -9.32, 17.849], [-3.037, -4.569, 17.848], [-9.205, -3.376, 17.852], [-9.21, -10.512, 17.856], [-7.16, -6.945, 17.921], [-9.218, -8.107, 18.04], [-9.219, -5.793, 18.052], [-7.163, 0.134, 19.319], [-7.138, -9.325, 19.367], [-3.022, -6.952, 19.39], [-7.14, -4.566, 19.359], [-3.012, -2.181, 19.315], [-5.762, -2.203, 19.846], [-1.611, 0.16, 19.872], [-9.95, -9.362, 19.973], [-5.744, -6.946, 19.936], [-9.952, -4.522, 19.956], [-4.378, 0.163, 20.458], [-4.378, -9.328, 20.464], [-8.536, -6.954, 20.517], [-4.382, -4.567, 20.445], [-8.541, -2.196, 20.45], [-6.479, -0.994, 21.939], [-6.472, -10.478, 21.997], [-10.628, -8.109, 22.024], [-6.474, -5.734, 21.993], [-2.327, -3.352, 21.993], [-10.634, -10.524, 22.039], [-6.476, -8.162, 21.992], [-2.323, -5.786, 21.985], [-6.473, -3.406, 21.952], [-2.321, -1.036, 21.983], [-0.205, 0.162, 21.992], [-8.506, -9.322, 22.027], [-4.351, -6.951, 21.997], [-8.502, -4.567, 21.981], [-4.357, -2.192, 21.955], [-4.383, 0.163, 23.531], [-4.388, -9.322, 23.538], [-8.53, -6.958, 23.544], [-4.386, -4.571, 23.471], [-8.535, -2.191, 23.51], [-5.8, -2.153, 24.027], [-1.623, 0.162, 24.114], [-9.911, -9.309, 24.111], [-5.786, -6.988, 24.052], [-9.891, -4.576, 24.018], [-7.173, 0.168, 24.65], [-7.145, -9.329, 24.674], [-3.004, -6.967, 24.612], [-7.149, -4.578, 24.591], [-3.004, -2.179, 24.603]]}, "structure_relaxed_in_r2scan": {"lattice_angstrom": [[-8.308, 0.0, 0.0], [-4.154, -11.84, 0.0], [3.581, 2.729, 41.737]], "species": ["Zn", "Zn", "Zn", "Zn", "Zn", "Zn", "Zn", "Zn", "Zn", "Zn", "Zn", "Zn", "Zn", "Zn", "Zn", "Ti", "Ti", "Ti", "Ti", "Ti", "Zn", "Zn", "Zn", "Zn", "Zn", "Ga", "Ti", "Ti", "Ti", "Ti", "As", "As", "As", "As", "Ga", "Ga", "Ti", "Ti", "As", "As", "In", "As", "In", "As", "In", "In", "Ga", "Ga", "Ga", "Ga", "As", "As", "As", "As", "As", "In", "As", "In", "As", "In", "As", "In", "Ga", "As", "Ga", "As", "Ga", "As", "Ga", "As", "As", "In", "As", "In", "As", "In", "As", "In", "Ga", "As", "Ga", "As", "Ga", "As", "Ga", "As", "As", "In", "As", "In", "As", "In", "As", "In", "Ga", "As", "Ga", "As", "Ga", "As", "Ga", "As", "As", "As", "As", "As", "In", "In", "In", "In", "Ga", "Ga", "Ga", "Ga", "As", "As", "As", "As", "In", "As", "In", "As", "In", "As", "In", "As", "Ti", "Ti", "Ga", "Ga", "As", "Ga", "As", "As", "As", "Ti", "Ti", "Ti", "Ti", "Zn", "Zn", "Zn", "Ga", "Zn", "Zn", "Ti", "Ti", "Ti", "Ti", "Ti", "Zn", "Zn", "Zn", "Zn", "Zn", "Zn", "Zn", "Zn", "Zn", "Zn", "Zn", "Zn", "Zn", "Zn", "Zn", "Ti", "Ti", "Ti", "Ti", "Ti", "Zn", "Zn", "Zn", "Zn", "Zn", "Ti", "Ti", "Ti", "Ti", "Ti", "Zn", "Zn", "Zn", "Zn", "Zn", "Zn", "Zn", "Zn", "Zn", "Zn", "Zn", "Zn", "Zn", "Zn", "Zn", "Ti", "Ti", "Ti", "Ti", "Ti", "Zn", "Zn", "Zn", "Zn", "Zn", "Ti", "Ti", "Ti", "Ti", "Ti"], "cartesian_positions_angstrom": [[-6.614, -7.303, -15.731], [-8.648, -6.134, -15.728], [-8.64, -8.479, -15.683], [-4.493, -6.081, -15.642], [-4.492, -8.525, -15.593], [-8.647, -1.421, -15.552], [-2.461, -0.188, -15.556], [-4.501, -1.35, -15.482], [-2.46, -4.93, -15.498], [-10.757, -9.682, -15.524], [-8.663, -3.734, -15.465], [-8.639, -10.869, -15.45], [-4.505, -3.759, -15.434], [-4.475, -10.844, -15.429], [-6.614, -2.549, -15.408], [-10.69, -7.34, -14.173], [-6.616, -4.95, -14.074], [-6.584, -9.65, -14.023], [-2.479, -2.517, -13.934], [-6.506, -0.122, -13.831], [-5.335, -7.291, -13.614], [-1.066, -0.319, -13.448], [-9.248, -5.184, -13.428], [-9.267, -9.551, -13.364], [-5.193, -2.457, -13.23], [-7.939, -7.345, -13.138], [-3.831, -4.916, -12.898], [-8.004, -2.739, -12.742], [-3.878, -9.54, -12.826], [-3.881, -0.178, -12.551], [-3.541, -7.197, -11.972], [-1.823, -3.804, -11.692], [-6.078, -4.274, -11.628], [-6.068, -10.506, -11.617], [-7.821, -0.261, -11.486], [-9.989, -10.711, -11.333], [-1.98, -1.303, -11.144], [-5.937, -6.709, -11.141], [-4.215, -0.981, -9.753], [-8.171, -7.144, -9.607], [-10.345, -8.786, -9.577], [-8.363, -1.361, -9.281], [-6.14, -2.809, -9.418], [-4.298, -7.393, -9.138], [-6.356, -9.078, -9.265], [-2.339, -3.085, -9.085], [-8.201, -6.032, -7.381], [-4.227, -0.004, -7.34], [-8.254, 0.056, -7.237], [-4.274, -5.939, -7.213], [-6.238, -4.465, -7.334], [-10.376, -10.375, -7.351], [-6.268, -10.581, -7.198], [-2.082, -4.738, -7.175], [-8.308, -7.283, -5.193], [-10.385, -8.88, -5.193], [-4.154, -7.283, -5.193], [-6.231, -8.88, -5.193], [-4.154, -1.363, -5.193], [-6.231, -2.96, -5.193], [-8.308, -1.363, -5.193], [-2.077, -2.96, -5.193], [-8.308, -5.92, -3.116], [-10.385, -10.478, -3.116], [-4.154, -5.92, -3.116], [-6.231, -10.478, -3.116], [-4.154, 0.0, -3.116], [-6.231, -4.557, -3.116], [-8.308, 0.0, -3.116], [-2.077, -4.557, -3.116], [-8.308, -7.283, -1.038], [-10.385, -8.88, -1.038], [-4.154, -7.283, -1.038], [-6.231, -8.88, -1.038], [-4.154, -1.363, -1.038], [-6.231, -2.96, -1.038], [-8.308, -1.363, -1.038], [-2.077, -2.96, -1.038], [-8.308, -5.92, 1.038], [-10.385, -10.478, 1.038], [-4.154, -5.92, 1.038], [-6.231, -10.478, 1.038], [-4.154, 0.0, 1.038], [-6.231, -4.557, 1.038], [-8.308, 0.0, 1.038], [-2.077, -4.557, 1.038], [-8.308, -7.283, 3.116], [-10.385, -8.88, 3.116], [-4.154, -7.283, 3.116], [-6.231, -8.88, 3.116], [-4.154, -1.363, 3.116], [-6.231, -2.96, 3.116], [-8.308, -1.363, 3.116], [-2.077, -2.96, 3.116], [-8.308, -5.92, 5.193], [-10.385, -10.478, 5.193], [-4.154, -5.92, 5.193], [-6.231, -10.478, 5.193], [-4.154, 0.0, 5.193], [-6.231, -4.557, 5.193], [-8.308, 0.0, 5.193], [-2.077, -4.557, 5.193], [-8.281, -7.32, 7.244], [-4.158, -1.368, 7.262], [-8.318, -1.353, 7.278], [-4.158, -7.291, 7.271], [-10.381, -8.868, 7.25], [-2.083, -2.958, 7.259], [-6.213, -8.909, 7.282], [-6.238, -2.97, 7.298], [-8.281, -5.991, 9.313], [-8.306, 0.066, 9.316], [-4.118, 0.011, 9.315], [-4.17, -5.964, 9.365], [-10.351, -10.486, 9.314], [-2.052, -4.668, 9.263], [-6.234, -4.594, 9.385], [-6.249, -10.416, 9.434], [-1.862, -3.047, 11.252], [-4.009, -1.535, 11.251], [-10.343, -8.924, 11.382], [-8.213, -1.294, 11.362], [-6.185, -2.976, 11.448], [-4.166, -7.367, 11.43], [-6.396, -8.768, 11.517], [-8.364, -6.803, 11.671], [-8.736, -5.272, 13.632], [-8.64, -8.572, 13.569], [-3.551, -1.274, 13.652], [-7.946, -0.455, 13.683], [-10.461, -10.491, 13.861], [-3.639, -6.874, 13.793], [-2.251, -3.453, 13.937], [-6.539, -3.995, 13.901], [-6.56, -10.07, 13.905], [-4.27, -9.397, 15.02], [-4.295, -4.523, 15.152], [-8.503, -2.471, 15.26], [-8.498, -11.37, 15.293], [-5.739, -2.059, 15.457], [-1.575, 0.039, 15.58], [-5.747, -6.965, 15.559], [-8.482, -6.937, 15.586], [-9.891, -9.121, 15.843], [-9.876, -4.739, 15.92], [-3.038, -2.174, 16.18], [-7.202, 0.15, 16.227], [-3.091, -6.943, 16.221], [-7.136, -9.231, 16.312], [-7.176, -4.639, 16.34], [-5.059, -3.392, 17.69], [-5.057, -10.479, 17.733], [-7.177, -2.211, 17.712], [-3.027, 0.176, 17.764], [-5.081, -0.98, 17.73], [-5.089, -5.726, 17.784], [-5.078, -8.151, 17.807], [-0.926, -1.061, 17.779], [-11.35, -9.3, 17.813], [-3.05, -4.575, 17.85], [-9.218, -3.372, 17.873], [-9.222, -10.502, 17.852], [-7.17, -6.945, 17.913], [-9.228, -8.097, 18.029], [-9.225, -5.791, 18.053], [-7.179, 0.134, 19.295], [-7.136, -9.321, 19.348], [-3.045, -6.946, 19.371], [-7.139, -4.572, 19.362], [-3.041, -2.169, 19.292], [-5.775, -2.202, 19.838], [-1.62, 0.16, 19.88], [-9.959, -9.358, 19.964], [-5.751, -6.941, 19.936], [-9.964, -4.524, 19.963], [-4.394, 0.172, 20.5], [-4.377, -9.331, 20.486], [-8.547, -6.955, 20.542], [-4.379, -4.56, 20.479], [-8.558, -2.193, 20.473], [-6.491, -0.996, 21.95], [-6.483, -10.478, 22.016], [-10.633, -8.109, 22.031], [-6.481, -5.734, 22.01], [-2.336, -3.35, 22.018], [-10.641, -10.528, 22.047], [-6.48, -8.165, 22.001], [-2.328, -5.789, 22.005], [-6.484, -3.408, 21.968], [-2.332, -1.038, 22.01], [-0.215, 0.161, 22.014], [-8.514, -9.322, 22.038], [-4.356, -6.954, 22.018], [-8.51, -4.57, 21.998], [-4.369, -2.194, 21.97], [-4.4, 0.171, 23.55], [-4.392, -9.323, 23.536], [-8.536, -6.971, 23.548], [-4.392, -4.574, 23.484], [-8.545, -2.187, 23.53], [-5.807, -2.149, 24.063], [-1.631, 0.166, 24.15], [-9.914, -9.309, 24.128], [-5.792, -6.995, 24.082], [-9.899, -4.581, 24.046], [-7.198, 0.164, 24.705], [-7.143, -9.331, 24.725], [-3.005, -6.972, 24.641], [-7.147, -4.577, 24.615], [-3.018, -2.157, 24.632]]}}], "notes_on_the_results": {"notes": ["at electron barriers under 0.17 eV the Fermi level is inside r²SCAN's own conduction band, whose electrons may hold the barrier up", "in its cell the two crystals have mixed, so the interface isn't abrupt: the barrier there is that of the mixed layer found, and not of the contact's own crystal and face, and the interface energy includes the heat of that reaction, as far as this thin cell and short search let it go", "the search could add or remove atoms at the chemical potentials given, as if from a reservoir, and the interface energy includes what that gained; had the two crystals been their only source, with pure elements left over or the alloy's proportions shifted, the same cells would give 0.75 J/m², or less if those elements reacted in turn", "the calculated gap is 0.2 to 0.4 eV narrower than the measured one"]}, "run_times": ["structure search with the learned potential PET-MAD (210 atoms): 756 s on 16 vCPUs (Intel Xeon).", "r²SCAN relaxation in our DFT code (210 atoms): 230 s on 60 vCPUs (AMD EPYC).", "r²SCAN single point in our DFT code (210 atoms): 370 s on 60 vCPUs (AMD EPYC)."]}